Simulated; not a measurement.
{"formula": "BaV2TeO8", "space_group": "P2_1/c", "property": "point defect", "of": {"defect": "O vacancy", "site": ["O", "4e", 0.3737, 0.543, 0.9543]}, "method": {"name": "HSE06 supercell at one k-point, with the atoms held where r²SCAN left them after a search in PBEsol, and corrected for its size", "program": "VASP 6.6.1, with our DFT code for the band gap and the permittivities, and pydefect 0.10.1 for the correction", "known_error": "Seven anion vacancies' levels were 0.5 eV from measured ones on average."}, "notes": ["Only the nearest neighbours are listed, so longer bonds may be left out.", "In such a compound of V, HSE06's gap may be too wide as well as too narrow, and the levels' depths err with it.", "The remaining notes are on the crystal's structure and ground state.", "In our tests on thirteen oxides of pentavalent V, the gap in r²SCAN was from 13% narrower than the measured one to 30% wider, and more often wider."], "caution": "Some of these results are doubtful; see the notes after them.", "structure": {"cell": {"a": 9.675, "b": 5.625, "c": 14.302, "beta": 111.8}, "sites": [["Ba", "4e", 0.2533, 0.1867, 0.161], ["V", "4e", 0.0185, 0.1508, 0.3649], ["V", "4e", 0.494, 0.1595, 0.4124], ["Te", "4e", 0.2161, 0.6666, 0.4079], ["O", "4e", 0.0674, 0.1277, 0.2662], ["O", "4e", 0.0749, 0.6202, 0.937], ["O", "4e", 0.1043, 0.0994, 0.941], ["O", "4e", 0.1638, 0.6712, 0.1733], ["O", "4e", 0.3457, 0.6126, 0.5439], ["O", "4e", 0.3626, 0.1372, 0.8595], ["O", "4e", 0.3737, 0.543, 0.9543], ["O", "4e", 0.487, -0.0103, 0.6807]], "relaxed_in": "r²SCAN", "starting_structure": "a measured one from the Crystallography Open Database"}, "values": {"host_band_gap_eV": 3.88, "stable_charges": null, "transition_levels": [{"charges": "+2/+1", "above_valence_band_eV": 2.38, "below_conduction_band_eV": 1.5}, {"charges": "+1/-1", "above_valence_band_eV": null, "below_conduction_band_eV": null}]}, "ground_state": {"method": "r²SCAN", "program": "our DFT code", "energy_above_hull_meV_per_atom": 3, "magnetic_order": "none"}, "notes_on_the_results": {"notes": ["Charges from +2 to −2 were calculated, in a supercell of 96 atoms whose images lie 11.2 Å apart. There, at one mean-value k-point, away from Γ, VASP relaxed 14 defect structures with PBEsol, and then, with r²SCAN, the best at each charge that the defect held. A relaxation stops, often at its first step in the second functional, once it is predicted to gain under 4 meV more in the first or 8 meV in the second, and that gain is counted. One that runs out of steps may have up to 50 meV left. The size correction (after Kumagai and Oba) uses a static permittivity of 8 to 21 by axis. Of three sites it is on the one that is lowest at a charge of +2, by 0.01 and 1.99 eV in PBEsol. Its other charges were started only there, and on another site its levels may differ. Of the eight sites that O has, only three were calculated.", "VASP then ran HSE06 on five of the defect's structures and on the perfect cell, with the atoms held. Those are the states that were stable in r²SCAN or might become so, and the hybrid hasn't tested any other charge. The valence-band top is the perfect cell's highest level, moved by r²SCAN's step from its k-point to the true top, and the gap of 3.9 eV is HSE06's by our DFT code. These values leave out spin–orbit coupling, which hardly changes the ground state's gap.", "The study in r²SCAN has these doubts. At a charge of −1, but for the move of the conduction-band bottom to HSE06's, electrons are bound hardly more deeply than in the perfect crystal, if at all, and may lie on the host. So that charge isn't counted. Whether a charge more negative than +1 is stable isn't known, since that turns on an energy that this method can't give. The hybrid ran only on its structures, so a level beside a charge of −1 isn't settled here either.", "At a charge of 0 it was run only without spin, between two states that have spin. So a lower state there may have been missed, and the level that skips it isn't settled.", "As the Fermi level rises through the gap, the defect's charge seems to go from +2 to +1, then −1. (+2/+1) lies 2.38 eV above the valence-band top and 1.50 eV below the conduction-band bottom. (+1/−1) isn't settled, and came out 2.65 eV above the valence-band top and 1.23 eV below the conduction-band bottom. It takes more than one electron at once (negative U), and there the charge 0 lies 0.44 eV higher.", "Counting from the valence-band top, the study from r²SCAN's energies, in the same gap, has (+2/+1) at 2.38 eV; (+1/−1) at 2.77 eV; (−1/−2) at 3.75 eV. Not all of that study's levels are settled.", "At a charge of +2, one O atom nearby moves 1.1 Å, to lie between two empty sites, and then has 2 V at 1.77 Å. At a charge of +1, with one unpaired electron and 78% of the atoms' spin on two V, one O atom nearby moves 1.1 Å, to lie between two empty sites, and then has 2 V at 1.76 Å. At a charge of −1, with one unpaired electron and 88% of the atoms' spin on three V, its 2 nearest V (at first 1.88 to 1.97 Å away) move about 0.05 Å inwards, and its nearest Te (at first 2.16 Å away) moves about 0.05 Å outwards.", "At a charge of −1, HSE06 leaves a force of 1.3 eV/Å, net of any in the perfect cell, on an atom, so that state might gain up to some tenths of an eV by relaxing."]}, "run_times": {"this_property": ["Our DFT code, r²SCAN single point (48 atoms, 12 k-points): 24 s on 4 vCPUs (AMD EPYC).", "Our DFT code, HSE06 single point with band energies (48 atoms, 12 k-points, bands at 1 k-point): 4.2 min on 32 vCPUs (AMD EPYC).", "Our DFT code, r²SCAN single point with band energies (48 atoms, 30 k-points, bands at 4 k-points): 15 s on 16 vCPUs (AMD EPYC).", "Our DFT code, r²SCAN DFPT Γ-point phonons, permittivity and Born charges with their ground state (48 atoms, 24 k-points, further k-points of its own for the field's response): 4.9 min on 16 vCPUs (AMD EPYC).", "pydefect, finite-size charge corrections, 19 runs: 2 to 3 s each on 4 vCPUs, summing to 50 s.", "Its runs, timed or not, include those on the perfect crystal, and the semilocal search for the defect's structures."]}}